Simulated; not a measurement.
{"formula": "Ta3V8Ir", "space_group": "R3m", "property": "optical response and colour of a metal", "method": {"name": "r²SCAN", "program": "dft", "known_error": "In our tests on 21 metals, its reflectance near 633 nm missed the measured one by 4 percentage points in the median, but by 19 to 28 in copper, TiN and AuAl₂, and in an earlier test by 38 in VN."}, "notes": ["The spectrum is that of independent particles, without local fields or spin–orbit coupling. The free electrons' damping isn't calculated, but taken as 0.1 eV. The transitions between bands are smeared by 0.1 eV, and their lifetimes, which would smooth peaks and dips, are left out.", "A reflectance is a flat surface's at normal incidence, and the colour is that of its mirror reflection in daylight. They and ε are means over polarisations. The film is free-standing and has that mean ε, and the sunlight is AM1.5G. The sphere is far smaller than the wavelength, and a value for a range is a mean over photon energy.", "The lowest plasmon is taken as the first energy at which ε₁ rises through zero with an ε₂ under 2, or under 5 if that zero is sharp. The strongest peak of energy loss can lie far higher. Over 8 eV ε₁ often grazes zero, so the plasmon can be many eV wide, and another zero could have counted. Its energy hasn't been tested against measurement."], "structure": {"cell": {"a": 4.993, "c": 24.186}, "sites": [["Ta", "3a", 0, 0, 0], ["Ta", "3a", 0, 0, 0.1247], ["Ta", "3a", 0, 0, 0.4994], ["V", "3a", 0, 0, 0.3116], ["V", "3a", 0, 0, 0.8133], ["V", "9b", 0.1665, 0.8335, 0.394], ["V", "9b", 0.1664, 0.8336, 0.897], ["Ir", "3a", 0, 0, 0.6235]], "relaxed_in": "r²SCAN", "starting_structure": "a calculated one from the Alexandria database"}, "values": {"unscreened_plasma_energy_of_free_electrons_eV": 3.35, "least_unscreened_plasma_energy_over_polarisations_eV": 3.23, "polarisation_of_plasmon_and_onset": "none, as they are those of the mean ε", "lowest_plasmon_eV": 21.29, "interband_onset_eV": null, "reflectance_percent": {"450 nm": 58, "550 nm": 62, "633 nm": 63, "650 nm": 62}, "permittivity_at_633_nm": {"ε1": 0.54, "ε2": 36}, "interband_ε2": {"0.5 eV": 47, "0.75 eV": 50, "1 eV": 48, "1.25 eV": 47, "1.5 eV": 44, "2 eV": 35, "3 eV": 18, "5 eV": 16}, "colour_CIELAB": {"L*": 83, "a*": -1, "b*": 3, "C*": 4}, "sunlight_absorbed_by_an_opaque_piece_percent": 38, "daylight_through_a_10_nm_film_percent": 13, "width_of_hyperbolic_range_eV": 0.0, "absorption_of_a_small_sphere_in_water_um2_per_um3": {"400 to 700 nm": 11, "700 to 1350 nm": 3.0}, "mean_interband_ε2_from_800_to_2500_nm": 48}, "ground_state": {"method": "r²SCAN", "program": "dft", "energy_above_hull_meV_per_atom": 86, "magnetic_order": "none"}, "notes_on_the_results": {"notes": ["The free electrons' plasma energy is 3.35 eV (3.4 across c and 3.2 along c). The mean ε₁ first rises through zero at 0.55 eV, but with an ε₂ of 53 that is too damped to count as a plasmon. The lowest zero that is sharp, or has little loss, is the plasmon at 21.29 eV.", "The mean ε₂ of the transitions between bands is already over 1 at 0.3 eV, the lowest energy that is looked at, so no onset is given. A clear window, in which it stays under 1 just above the plasmon, is looked for only where the plasmon lies under 5 eV.", "At 633 nm, by axis, ε is 1.2 + 37i across c and −0.79 + 35i along c.", "The absorption of a small sphere of it in water has no strong, clear peak between 0.5 and 5 eV, but rises to 33 μm² per μm³ by 5 eV. The sphere's plasmon needs ε₁ near −3.5 and a small ε₂.", "From 0.48 eV to 0.58 eV, ε₁ is negative for one polarisation and positive for another, and that is the widest of several such stretches. But to count as hyperbolic it has to be larger in size than ε₂ in both, and no such range is 0.05 eV wide. Within that stretch it comes nearest at 0.53 eV, where ε is −11 + 51i across c and 11 + 59i along c."]}, "run_times": {"this_property": ["r²SCAN single point with independent-particle optics (12 atoms, 392 k-points, 196 bands, k·p interpolation between the k-points): 3.8 min on 4 vCPUs (Intel Xeon)."]}}